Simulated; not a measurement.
{"formula": "Na2Ru3O8", "space_group": "C2/m", "property": "refractive index and optical absorption", "method": {"name": "r²SCAN by independent particles, moved to HSE06's gap, without excitons, local fields, phonons or spin–orbit coupling", "program": "dft", "known_error": "We have no test on magnets, and in our tests on 54 other crystals with direct gaps over 1.2 eV, it missed the refractive index measured below the gap by 3% on average."}, "notes": ["The onsets share the error of HSE06's gap. In our one test on a magnet of a 4d or 5d metal HSE06's gap was about 2 eV wider than the measured one, and in 44 magnetic insulators of 3d metals it missed by 0.7 eV on average.", "The remaining notes are on the crystal's structure and ground state.", "r²SCAN can choose the wrong magnetic order, or give one to a crystal that really has none."], "caution": "Some of these results are doubtful; see the notes after them.", "structure": {"cell": {"a": 11.439, "b": 5.949, "c": 5.154, "beta": 110.88}, "sites": [["Na", "4i", 0.272, 0, 0.8328], ["Ru", "2a", 0, 0, 0], ["Ru", "4h", 0, 0.2724, 0.5], ["O", "4i", 0.0926, 0, 0.4031], ["O", "4i", 0.3864, 0, 0.5385], ["O", "8j", 0.0952, 0.2272, 0.8887]], "relaxed_in": "r²SCAN", "starting_structure": "a calculated one from the Alexandria database"}, "values": {"refractive_index_at_long_wavelengths": 2.71, "electronic_permittivity": 7.32, "refractive_index_at_589_nm": 2.73, "refractive_index_at_589_nm_by_polarisation": {"at 8° from c": 2.32, "nearly perpendicular to the bc plane": 2.44, "along b": 3.76}, "birefringence_at_long_wavelengths": 0.854, "birefringence_at_589_nm": 1.44, "abbe_number": null, "onset_of_direct_absorption_at_1_per_μm_eV": 1.77, "onset_above_band_gap_eV": 0.24, "onset_of_direct_absorption_at_10_per_μm_eV": 1.84, "direct_absorption_at_589_nm_per_μm": 31, "efficiency_of_an_ideal_solar_cell_0.5_μm_thick_by_direct_absorption_percent": 23.3}, "ground_state": {"method": "r²SCAN", "program": "dft", "energy_above_hull_meV_per_atom": 55, "magnetic_order": "antiferromagnetic", "kind_of_order_is_decided_in_this_method": false}, "notes_on_the_results": {"notes": ["Every transition is moved up by 1.17 eV, which makes the least direct gap 1.54 eV, as in HSE06. That is also its band gap, to within 0.02 eV.", "The transition across r²SCAN's least direct gap is forbidden or nearly so: its Kane energy 2|p|²/m is under 0.01 eV. No transition at that point up to 3.0 eV higher has a mean Kane energy of 1 eV.", "Some polarisation reaches 1 per μm at 1.76 eV, and at 1.91 eV all of them do, a spread of 0.15 eV. The first polarisation lies along c and the last perpendicular to the bc plane, 88° apart.", "Up to 9 eV, the mean ε₂, smoothed by 0.1 eV, has 5 peaks, of which the lowest in energy and the most prominent are 7.5 at 2.1 eV, 7.5 at 2.4 eV, 4.8 at 4.2 eV and 6.8 at 8.0 eV.", "Light of 589 nm lies above the direct gap, so the index there is the real part of a complex one, which we haven't tested and which can change fast with the wavelength. The mean index doesn't rise from 656 nm to 486, where it is 3.71 and 2.54, so it has no Abbe number.", "Sunlight (AM1.5G) offers 28.1 mA/cm² above the band gap of 1.53 eV, of which a film 500 nm thick on a mirror, with no reflection at its front, absorbs 20.7. With only the radiative loss of a perfect absorber with that gap, a film's efficiency would be 23.3%. That is as uncertain as the absorption near the edge.", "The shift exceeds the gap that it corrects, so the strength of the absorption near the edge is uncertain. Where that absorption is strong, the index is uncertain too, even at long wavelengths. In a magnet one shift for all transitions is crude, and those within an ion's own shell, which colour many such crystals, are missing.", "HSE06 can hold up moments and open a false gap in a compound of a 4d or 5d metal that is really a metal, as many ruthenates and molybdates are.", "The remaining notes are on the crystal's structure and ground state.", "The magnetic order is undecided, since the lowest states are too close to rank with confidence.", "Without a U, the gap in r²SCAN of a compound with moments on an open d shell can be several times too narrow.", "The ground state leaves out spin–orbit coupling, which is strong on Ru, and can change or remove the moments, and with them the order and any gap."]}, "run_times": {"this_property": ["HSE06 single point with band energies (26 atoms, 24 k-points, bands at 7 k-points, spin-polarised): 86 s on 16 vCPUs (Intel Xeon).", "r²SCAN single point with independent-particle optics (26 atoms, 120 k-points, 60-point k-mesh for the optics, 217 bands, k·p interpolation between the k-points, spin-polarised): 76 s on 16 vCPUs (Intel Xeon).", "r²SCAN single point with independent-particle optics (26 atoms, 120 k-points, 1 k-point for the optics, 60 empty bands, spin-polarised): 69 s on 16 vCPUs (Intel Xeon).", "Together these used 62 vCPU-minutes."]}}